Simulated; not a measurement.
{"formula": "Ba12Ir2Au5", "space_group": "C2/m", "property": "Mössbauer parameters", "of": {"nucleus": "193Ir"}, "method": {"name": "r²SCAN", "program": "dft", "known_error": "These runs use's own PAW data, which differ from the ground state's."}, "notes": ["Spin–orbit coupling is left out, which can move the gradients at and beside Ir and Au. In our tests it moved some heavy elements' by next to nothing, and Bi's in Bi₂Se₃ by over half.", "Where the asymmetry is near 1, the signs and Vzz's axis say little."], "values": {"sites": {"Ir": {"isomer_shift_mm_per_s": 3.25, "quadrupole_splitting_mm_per_s": 0.99, "Vzz_1e21_V_per_m2": 5.78, "asymmetry": 0.84, "Vzz_axis": "towards a neighbouring Ba"}}}, "structure": {"cell": {"a": 18.43, "b": 8.702, "c": 10.436, "beta": 106.33}, "sites": [["Ba", "4i", 0.0062, 0, 0.8101], ["Ba", "4i", 0.4994, 0, 0.2103], ["Ba", "8j", 0.1508, 0.2474, 0.5688], ["Ba", "8j", 0.1679, 0.2637, 0.0916], ["Ir", "4g", 0, 0.2588, 0], ["Au", "2c", 0, 0, 0.5], ["Au", "4i", 0.3015, 0, 0.6399], ["Au", "4i", 0.3105, 0, 0.1658]], "relaxed_in": "r²SCAN", "starting_structure": "a calculated one from the Alexandria database"}, "ground_state": {"method": "r²SCAN", "program": "dft", "energy_above_hull_meV_per_atom": null, "magnetic_order": "none"}, "notes_on_the_results": {"notes": ["The parameters are for atoms at rest. Velocities are for the γ ray of 73 keV. The splitting has the sign of eQVzz, for the ground level's tabulated quadrupole moment Q of +751 mb (Stone, IAEA, INDC(NDS)-0833, 2021).", "By Löwdin's projections in the DFT code, Ir's d orbitals hold 8.35 electrons, and dxy + dx²−y² − (dxz + dyz)/2 − dz² is +0.05, with z along the axis of Vzz. These counts move charge from anions to cations, so they compare only between sites with like neighbours, and to about 0.03 electron. A positive imbalance makes Vzz more positive, but uneven p orbitals, which aren't counted, often outweigh it.", "The isomer shift is against Ir metal, from the density at the nucleus by a straight line that is fitted to the measured shifts of 7 sites. So few sites make the known error itself unsure, and five of them are complex ions, which we calculated in salts of our own choice.", "The remaining notes are on the crystal's structure and ground state.", "We don't give the energy above the hull, which is in doubt."]}, "run_times": {"this_property": ["r²SCAN single point with electric field gradients (19 atoms, 240 k-points): 96 s on 16 vCPUs (Intel Xeon).", "r²SCAN single point with electric field gradients on a coarser k-mesh as a check (19 atoms, 120 k-points): 2.6 min on 4 vCPUs (Intel Xeon).", "r²SCAN single point (19 atoms, 120 k-points): 38 s on 16 vCPUs (AMD EPYC).", "Together these used 46 vCPU-minutes."]}}